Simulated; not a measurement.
{"formula": "NdMn2", "space_group": "Ama2", "property": "relaxed structure and formation energy", "method": {"name": "r²SCAN", "program": "our DFT code", "known_error": "On magnetic metals in our tests, it missed measured formation enthalpies by 0.08 eV per atom and volumes by 2% on average. Its competing phases and elements may have used any of our builds. Put on one zero, their energies agreed within 0.13 meV per atom in nine of ten, but about one magnetic run in fifty ended in another state."}, "notes": ["The hull is built from a list of measured and predicted phases of these elements, in the same method. Most of those were relaxed by a learned potential and then loosely by DFT, which in a few left the potential's cell as it was.", "The states at the Fermi level are averaged over about 0.1 eV.", "A label such as Mn1 counts that element's sites, in the structure's order.", "Nd is calculated as trivalent, with its 4f electrons held in the core, so their moment and levels are left out. Its PAW file is pslibrary's, regenerated with an added f projector that was set by agreement with VASP.", "Holding 4f in the core leaves false steps in formation energy from one lanthanide to the next. The energy above the hull mostly cancels these steps. A frozen 4f shell overstates the lanthanides' contraction.", "A non-collinear magnetic order, of which none was calculated, may be lower.", "r²SCAN can give a metal moments that are too large, or that the real one lacks, and can choose the wrong order.", "r²SCAN's large moments on Mn made several metals' volumes over 5% too large in our tests."], "caution": "Some of these results are doubtful; see the notes after them.", "values": {"formation_energy_eV_per_atom": -0.001, "energy_above_hull_meV_per_atom": 27, "band_gap_eV": 0.0, "states_at_fermi_level_per_eV_per_atom": 0.65, "unenhanced_sommerfeld_coefficient_mJ_per_K2_per_mol_of_atoms": 1.52, "density_g_per_cm3": 6.59, "volume_Å3_per_atom": 21.35, "magnetic_order_without_4f_moments": "ferrimagnetic", "kind_of_order_is_decided_in_this_method": false, "net_moment_without_4f_moments_μB_per_formula_unit": 0.07, "dimensions_of_bonding": 3, "is_polar": true, "nearest_neighbours_Å": {"Mn–Mn": 2.75, "Nd–Mn": 3.23}, "neighbours": {"Nd": "12 Mn at 3.23 to 3.37 Å and 4 Nd (1 at 3.42, 2 at 3.46 and 1 at 3.53 Å)", "Mn1": "6 Mn (2 at 2.75, 2 at 2.80 and 2 at 2.90 Å) and 6 Nd (2 at 3.27, 2 at 3.34 and 2 at 3.37 Å) [icosahedron]", "Mn2": "6 Mn at 2.76 to 2.94 Å and 6 Nd (2 at 3.23, 2 at 3.32 and 2 at 3.37 Å) [icosahedron]", "Mn3": "6 Mn at 2.79 to 2.90 Å and 6 Nd (2 at 3.27, 2 at 3.30 and 2 at 3.36 Å) [icosahedron]", "Mn4": "6 Mn at 2.75 to 2.94 Å and 6 Nd (2 at 3.29 and 4 at 3.37 Å) [icosahedron]"}, "lowest_mixture_of_other_formulas": [{"formula": "NdMn5", "space_group": "Amm2", "share_of_atoms": 0.8, "formation_energy_eV_per_atom": -0.036, "structure_is_by_analogy": true}, {"formula": "Nd", "share_of_atoms": 0.2}], "energy_above_that_mixture_meV_per_atom": 27}, "structure": {"cell": {"a": 9.216, "b": 9.958, "c": 5.584}, "sites": [["Nd", "8c", 0.0644, 0.1668, 0], ["Mn", "4a", 0, 0, 0.4923], ["Mn", "4b", 0.25, 0.1602, 0.5088], ["Mn", "4b", 0.25, 0.4146, 0.2686], ["Mn", "4b", 0.25, 0.4175, 0.7683]], "relaxed_in": "r²SCAN", "before_relaxation": {"source": "a calculated one from the Materials Project", "space_group": "Cmcm", "cell": {"a": 5.511, "b": 8.94, "c": 8.847}, "sites": [["Nd", "8f", 0, 0.3361, 0.0614], ["Mn", "4a", 0, 0, 0], ["Mn", "4c", 0, 0.8542, 0.25], ["Mn", "8g", 0.2407, 0.0978, 0.25]]}}, "notes_on_the_results": {"notes": ["DFT reaches this structure both by itself and after a learned potential has taken the relaxation's first steps. No distortion of lower symmetry was looked for, except any that an order of spins or orbitals brings, so the crystal may be unstable against one.", "Another order lies about as low in the rougher runs, and the net moment is small, so the kind of order isn't decided.", "The crystal's relaxation began in space group Cmcm with 12 atoms in the primitive cell, and didn't keep that symmetry.", "The formation energy is relative to double hcp Nd and antiferromagnetic δ-Mn (lower in r²SCAN than its usual form).", "Another structure of this formula, one from the Materials Project in space group Cmcm, lies 1 meV per atom above the crystal, which counts as a tie, and has nearly the same volume."]}, "run_times": {"relaxation_and_ground_state": ["The learned potential PET-OMat, first guess at the structure, which DFT may not use (12 atoms): 8 s on 4 vCPUs (AMD EPYC).", "Our DFT code, r²SCAN single point, 2 runs (12 atoms, 48 k-points, spin-polarised): 15 to 38 s each on 4 vCPUs (AMD EPYC).", "Our DFT code, r²SCAN single point, 120 runs (spin-polarised): from 8 s (12 atoms, 240 k-points, light settings) to 77 s (24 atoms, 192 k-points) on 16 vCPUs (AMD EPYC), summing to 42 min.", "Our DFT code, r²SCAN relaxation, 30 runs (spin-polarised): from 10 s (12 atoms, 75 k-points, 2 steps) to 2.8 min (12 atoms, 168 k-points, 15 steps) on 16 vCPUs (AMD EPYC), summing to 28 min.", "Our DFT code, r²SCAN single point (12 atoms, 48 k-points, spin-polarised): 28 s on 4 vCPUs (AMD EPYC).", "Our DFT code, r²SCAN single point, 5 runs (12 atoms, spin-polarised, light settings): from 21 s (180 k-points) to 24 s (192 k-points) on 16 vCPUs (AMD EPYC), summing to 1.9 min.", "Our DFT code, r²SCAN single point with band energies (12 atoms, 384 k-points, bands at 273 k-points, spin-polarised): 96 s on 16 vCPUs (AMD EPYC).", "Together these used 20 vCPU-hours."]}}